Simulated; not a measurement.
{"formula": "GeO", "space_group": "Pmn2_1", "property": "orbital make-up of the electronic states", "method": {"name": "r²SCAN+rVV10, with Löwdin's projections of the states", "program": "our DFT code", "known_error": "In our tests on 61 crystals, our DFT code and VASP agreed within 0.05 eV on a centre and 1 point on a share nine times in ten, but another choice of orbitals often changes a share by 10 to 60% of itself, and typically moves a centre by 0.1 eV, or by 0.3 for an early metal's d and 0.7 for a metal's p."}, "notes": ["Our DFT code projects the states on free atoms' orbitals, made orthogonal by Löwdin's method, and our own script averages over energy, so counts and shares are approximate.", "A shell's centre is the mean energy of the middle 80% of its filled states, over all its element's atoms, and its marks are the means around their 10% and 90% points. Its count includes its share of the bonds, so a formally empty shell has one too.", "What a shell has below the lowest energy that is counted, as in the 2s bands of N, O and F, is left out, so its count can be short.", "Energies are from the valence-band top, and states are counted down to −12 eV, or −17 for Ge 4s. A shell may have gaps between its marks, so its centre is a mean and needn't be a level. Weight in a distant band can pull a mark far out, and the centre too.", "The shares of the highest filled and the lowest empty state are means over any states that are degenerate with them. Those within 0.3 eV can differ, since a flatter band nearby can outweigh that state.", "The rest of the states lies in shells that aren't named, such as most elements' outer s, or in no orbital, as between the atoms.", "The remaining notes are on the crystal's structure and ground state.", "The gap in r²SCAN+rVV10 is typically 20 to 30% too narrow, by our tests."], "caution": "The crystal's structure or ground state is in some doubt; see the notes after the results.", "structure": {"cell": {"a": 2.962, "b": 4.49, "c": 4.608}, "sites": [["Ge", "2a", 0, 0.2353, 0], ["O", "2a", 0, 0.988, 0.3402]], "relaxed_in": "r²SCAN+rVV10", "starting_structure": "a calculated one from the Alexandria database"}, "values": {"filled_shells": {"Ge 4s": {"electrons_per_atom": 1.4, "centre_eV": -6.09, "lower_mark_eV": -10.3, "upper_mark_eV": -1.4}, "Ge 4p": {"electrons_per_atom": 1.4, "centre_eV": -4.33, "lower_mark_eV": -7.9, "upper_mark_eV": -1.4}, "O 2p": {"electrons_per_atom": 4.9, "centre_eV": -5.38, "lower_mark_eV": -9.4, "upper_mark_eV": -2.5}}, "shares_within_0.3_eV_of_the_valence_band_top_percent": {"Ge 4s": 39, "Ge 4p": 30, "O 2p": 29, "the rest": 2}, "shares_within_0.3_eV_of_the_conduction_band_bottom_percent": {"Ge 4p": 73, "O 2p": 8, "Ge 4s": 2, "the rest": 17}, "shares_of_the_highest_filled_state_percent": {"Ge 4s": 40, "O 2p": 30, "Ge 4p": 28, "the rest": 2}, "shares_of_the_lowest_empty_state_percent": {"Ge 4p": 75, "O 2p": 7, "Ge 4s": 1, "the rest": 18}}, "ground_state": {"method": "r²SCAN+rVV10", "program": "our DFT code", "energy_above_hull_meV_per_atom": 212, "magnetic_order": "none"}, "notes_on_the_results": {"notes": ["The remaining notes are on the crystal's structure and ground state.", "Another structure of this formula, one built by analogy with a form of PbO, in space group Pca2_1, lies 42 meV per atom below the crystal."]}, "run_times": {"this_property": ["Our DFT code, r²SCAN+rVV10 single point with density of states (4 atoms, 324 k-points, 2,964-point k-mesh for the density of states): 24 s on 4 vCPUs (AMD EPYC)."]}}